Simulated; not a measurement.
{"formula": "Sr2MgAl2", "space_group": "Immm", "property": "relaxed structure and formation energy", "method": {"name": "r²SCAN", "program": "dft", "known_error": "On alloys and other crystals with few anions or none in our tests, it missed measured formation enthalpies by 0.05 eV per atom and volumes by 1.5% on average. Its competing phases and elements may have used any of our builds. Put on one zero, their energies agreed within 0.13 meV per atom in nine of ten, but about one magnetic run in fifty ended in another state."}, "notes": ["A learned potential took the relaxation's first steps, and DFT finished it. No distortion of lower symmetry was looked for, except any that an order of spins or orbitals brings, so the crystal may be unstable against one.", "The hull is built from a list of measured and predicted phases of these elements, in the same method. Most of those were relaxed by a learned potential and then loosely by DFT, which in a few left the potential's cell as it was.", "The states at the Fermi level are averaged over about 0.1 eV.", "The formation energy is relative to fcc Sr (ferromagnetic in r²SCAN, unlike the real metal; the moments lower that metal by about 8 meV per Sr atom), hcp Mg and fcc Al.", "Our list of phases has no other structure of this formula, so none was compared."], "caution": "Some of these results are doubtful; see the notes after them.", "structure": {"cell": {"a": 4.863, "b": 5.987, "c": 10.409}, "sites": [["Sr", "4i", 0, 0, 0.3035], ["Mg", "2b", 0, 0.5, 0.5], ["Al", "4g", 0, 0.2628, 0]], "relaxed_in": "r²SCAN", "before_relaxation": {"source": "a calculated one from the Alexandria database", "space_group": "Immm", "cell": {"a": 4.888, "b": 5.944, "c": 10.425}, "sites": [["Sr", "4i", 0, 0, 0.3035], ["Mg", "2b", 0, 0.5, 0.5], ["Al", "4g", 0, 0.262, 0]]}}, "values": {"formation_energy_eV_per_atom": -0.156, "energy_above_hull_meV_per_atom": 78, "cohesive_energy_eV_per_atom": 2.65, "band_gap_eV": 0.0, "states_at_fermi_level_per_eV_per_atom": 0.56, "unenhanced_sommerfeld_coefficient_mJ_per_K2_per_mol_of_atoms": 1.31, "density_g_per_cm3": 2.78, "volume_Å3_per_atom": 30.31, "magnetic_order": "ferromagnetic", "kind_of_order_is_decided_in_this_method": false, "net_moment_μB_per_formula_unit": 0.27, "dimensions_of_bonding": 3, "is_polar": false, "nearest_neighbours_Å": {"Al–Al": 2.84, "Mg–Al": 2.9, "Sr–Al": 3.48}, "neighbours": {"Sr": "6 Al (4 at 3.48 and 2 at 3.53 Å), 4 Mg (2 at 3.63 and 2 at 3.99 Å) and 5 Sr (4 at 4.01 and 1 at 4.09 Å)", "Mg": "4 Al at 2.90 Å and 8 Sr (4 at 3.63 and 4 at 3.99 Å) [icosahedron]", "Al": "2 Al at 2.84 and 3.15 Å, 2 Mg at 2.90 Å and 6 Sr (4 at 3.48 and 2 at 3.53 Å)"}, "lowest_mixture_of_other_formulas": [{"formula": "Sr4Al5", "space_group": "P6_3/mmc", "share_of_atoms": 0.36, "formation_energy_eV_per_atom": -0.282, "structure_is_by_analogy": true}, {"formula": "Sr7Al10", "space_group": "R-3m", "share_of_atoms": 0.34, "formation_energy_eV_per_atom": -0.29, "structure_is_by_analogy": true}, {"formula": "SrMg2", "space_group": "P6_3/mmc", "share_of_atoms": 0.3, "formation_energy_eV_per_atom": -0.111, "structure_is_from": "the Materials Project"}], "energy_above_that_mixture_meV_per_atom": 78}, "notes_on_the_results": {"notes": ["The magnetic order is undecided, since the lowest states are too close to rank with confidence. DFT often gives a metal weak moments that the real one lacks, so this one's may not be real."]}, "run_times": {"relaxation_and_ground_state": ["The learned potential PET-MAD, first guess at the structure, which DFT may not use (5 atoms): 13 s on 4 vCPUs (AMD EPYC).", "r²SCAN single point, 10 runs: from 6 s (5 atoms, 240 k-points, light settings) to 23 s (10 atoms, 120 k-points, spin-polarised, light settings) on 4 vCPUs, summing to 2.3 min.", "r²SCAN single point, 2 runs (10 atoms, 128 k-points, spin-polarised, light settings): 5 to 8 s each on 16 vCPUs (AMD EPYC).", "r²SCAN relaxation, 3 runs (5 atoms): from 9 s (240 k-points, spin-polarised, 5 steps) to 13 s (600 k-points, 4 steps) on 16 vCPUs (AMD EPYC), summing to 35 s.", "r²SCAN single point with band energies (5 atoms, 600 k-points, bands at 258 k-points, spin-polarised): 15 s on 16 vCPUs (AMD EPYC).", "Together these used 27 vCPU-minutes."]}}